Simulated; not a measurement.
{"material": "amorphous Hf₀.₆Si₀.₄O₂ on Si", "family": "amorphous insulators on silicon, germanium and other cubic channels", "design": {"channel": "Si", "host": "Hf", "guest": "Si", "share": 0.4, "nitrogen": 0}, "what": "one periodic stack of amorphous Hf₀.₆Si₀.₄O₂ and Si(001), with two interfaces", "formula": "Hf24O96Si104", "method": "A stack is periodic, with two abrupt interfaces on Si(001), and has no native oxide, interlayer, hydrogen or fixed charge. The insulator has just enough extra anions to take the electrons of the faces' cut bonds. The insulator was melted and quenched between the faces by the learned potential PET-MAD, with every mass set to 25 u, under restraints that keep the channel whole, its back bonds free of anions, the anions apart and the film unpolarised. Then r²SCAN relaxed it for up to about eight steps at one k-point, with the channel's inner planes held, and lined up the two sides by the potentials at their atoms. The insulator's edges are medians over 6 cells of the glass alone, which PET-MAD quenched and r²SCAN relaxed. They are from PBE0 with 1/ε∞ of exact exchange, in one snapshot of PET-MAD's zero-point and 300 K vibrations. The channel's edges are HSE06's at r²SCAN's lattice, with the valence edge raised as spin–orbit coupling raises r²SCAN's. The code is our DFT code, but for the channel's lattice and spin–orbit shift and the glass's ε∞, which are VASP's.", "check_against_measurements": {"summary": "This method failed its check, against internal photoemission from one group on 12 channels and photoemission from seven groups on silicon. Between channels, a change in the insulator's conduction edge over the channel's valence edge was 0.68 eV off (root mean square), where 0.5 was allowed and predicting no change gives 0.70. A change of insulator was 0.69 eV off for electrons, against 0.64, and 0.87 for holes, against 0.92. Without silica, both were about twice as far off as predicting no change. Against internal photoemission, the conduction edges of insulators other than silica lay 0.5 eV too low on silicon, on average, and 0.5 eV too high on germanium. Barriers for holes were 0.7 eV too high on average, and Al₂O₃'s and HfO₂'s on silicon 0.9 to 2.3 eV too high. Nine of the alloy channels weren't compared, SiGe among them. The channel's gap, which the barrier for electrons subtracts, is unchecked, as are the density, the permittivity and the bonds.", "properties": {}}, "caveats": ["The potential feels no long-range field, and it sets where the ions near the interface end up, and so the interface's dipole. Melting eight pairs again in r²SCAN moved their mean barriers by up to 0.7 eV, and the standard errors leave that out.", "A stack has a gap if r²SCAN gives it over 0.3 eV at its one k-point. The others are averaged in, and the mean is unsound if they are the majority.", "By our own rule, a cell is partly crystallised if its cations' strongest Bragg peak is over half a perfect crystal's. Glassy ones have 0.15 to 0.4 of it, and some lie between.", "The hybrid's gaps of these glasses can miss those of real films by about 2 eV either way. Silica's is 9.9 eV against a measured 8.9 (Afanas'ev and Stesmans, 2000)."], "against_photoemission": "This very pair wasn't compared. In the check's Hf₀.₇Si₀.₃O₂ on Si, the insulator's conduction edge over the channel's valence edge is 0.37 eV below the median of 2 series of measurements (whose values span 0.5 eV), and the barrier for holes is 1.20 eV above the median of 2 series of measurements (whose values span 0.6 eV). This design may miss by another amount.", "this_stack": {"electron_barrier_ev": 1.873, "hole_barrier_ev": 4.383, "r2scan_gap_at_one_k_point_ev": 1.213}, "mean_of_all_stacks": {"electron_barrier_ev": 1.778, "hole_barrier_ev": 4.477, "percent_with_a_gap": 100.0}, "partly_crystallised": false, "strongest_bragg_peak_of_the_cations": 0.209, "mean_atom_of_the_channel_faces": {"bonds_to_insulator_anions": 2.0, "bonds_to_insulator_cations": 0.0, "bonds_along_the_face": 0.0, "share_with_under_four_bonds": 0.0}, "largest_force_left_ev_angstrom": 0.103, "quench_ps": 13.8, "structure_from_learned_potential": {"lattice_angstrom": [[10.88, 0.0, 0.0], [0.0, 10.88, 0.0], [0.0, 0.0, 33.007]], "sites_fractional": [["Si", 0.0177, 0.0314, 0.4105], ["Si", 0.2276, 0.2296, 0.4098], ["Si", 0.9718, 0.4706, 0.4142], ["Si", 0.2623, 0.7638, 0.4146], ["Si", 0.4729, 0.9662, 0.4134], ["Si", 0.7745, 0.2595, 0.4075], ["Si", 0.5277, 0.5143, 0.4122], ["Si", 0.7183, 0.7327, 0.4108], ["Si", 0.1196, 0.3744, 0.3711], ["Si", 0.375, 0.1196, 0.3728], ["Si", 0.1212, 0.8737, 0.3737], ["Si", 0.3736, 0.6206, 0.3738], ["Si", 0.6287, 0.3728, 0.3703], ["Si", 0.8807, 0.1259, 0.3656], ["Si", 0.614, 0.8693, 0.3683], ["Si", 0.8714, 0.6232, 0.3741], ["Si", 0.0031, 0.2528, 0.3271], ["Si", 0.2478, 0.9974, 0.3307], ["Si", 0.9971, 0.7485, 0.3319], ["Si", 0.2489, 0.4992, 0.331], ["Si", 0.4985, 0.2476, 0.3309], ["Si", 0.7468, 0.9965, 0.3295], ["Si", 0.4924, 0.7435, 0.3287], ["Si", 0.7515, 0.5007, 0.3297], ["Si", 0.125, 0.125, 0.2884], ["Si", 0.375, 0.375, 0.2884], ["Si", 0.125, 0.625, 0.2884], ["Si", 0.375, 0.875, 0.2884], ["Si", 0.625, 0.125, 0.2884], ["Si", 0.875, 0.375, 0.2884], ["Si", 0.625, 0.625, 0.2884], ["Si", 0.875, 0.875, 0.2884], ["Si", 0.0, 0.0, 0.2472], ["Si", 0.25, 0.25, 0.2472], ["Si", 0.0, 0.5, 0.2472], ["Si", 0.25, 0.75, 0.2472], ["Si", 0.5, 0.0, 0.2472], ["Si", 0.75, 0.25, 0.2472], ["Si", 0.5, 0.5, 0.2472], ["Si", 0.75, 0.75, 0.2472], ["Si", 0.125, 0.375, 0.206], ["Si", 0.375, 0.125, 0.206], ["Si", 0.125, 0.875, 0.206], ["Si", 0.375, 0.625, 0.206], ["Si", 0.625, 0.375, 0.206], ["Si", 0.875, 0.125, 0.206], ["Si", 0.625, 0.875, 0.206], ["Si", 0.875, 0.625, 0.206], ["Si", 0.0, 0.25, 0.1648], ["Si", 0.25, 0.0, 0.1648], ["Si", 0.0, 0.75, 0.1648], ["Si", 0.25, 0.5, 0.1648], ["Si", 0.5, 0.25, 0.1648], ["Si", 0.75, 0.0, 0.1648], ["Si", 0.5, 0.75, 0.1648], ["Si", 0.75, 0.5, 0.1648], ["Si", 0.125, 0.125, 0.1236], ["Si", 0.375, 0.375, 0.1236], ["Si", 0.125, 0.625, 0.1236], ["Si", 0.375, 0.875, 0.1236], ["Si", 0.625, 0.125, 0.1236], ["Si", 0.875, 0.375, 0.1236], ["Si", 0.625, 0.625, 0.1236], ["Si", 0.875, 0.875, 0.1236], ["Si", 0.9992, 0.9981, 0.0827], ["Si", 0.254, 0.2517, 0.0825], ["Si", 0.0005, 0.4996, 0.0832], ["Si", 0.2488, 0.7513, 0.0801], ["Si", 0.499, 0.0004, 0.0818], ["Si", 0.749, 0.2555, 0.083], ["Si", 0.4994, 0.4987, 0.0798], ["Si", 0.7477, 0.7545, 0.0821], ["Si", 0.1297, 0.3788, 0.0426], ["Si", 0.3799, 0.1297, 0.0405], ["Si", 0.1209, 0.8789, 0.0388], ["Si", 0.3711, 0.6231, 0.0373], ["Si", 0.6352, 0.3785, 0.038], ["Si", 0.8737, 0.128, 0.0445], ["Si", 0.6251, 0.8817, 0.0392], ["Si", 0.878, 0.6287, 0.0439], ["Si", 0.0209, 0.2316, 0.0062], ["Si", 0.2299, 0.029, 0.0018], ["Si", 0.0065, 0.7344, 0.9991], ["Si", 0.2171, 0.5228, 0.9961], ["Si", 0.529, 0.2308, 0.9999], ["Si", 0.7366, 0.0294, 0.0008], ["Si", 0.5234, 0.7296, 0.0005], ["Si", 0.7452, 0.5314, 0.9983], ["O", 0.6878, 0.7151, 0.8064], ["O", 0.126, 0.1272, 0.426], ["O", 0.1417, 0.4083, 0.63], ["O", 0.2835, 0.9779, 0.9588], ["O", 0.9636, 0.4519, 0.6932], ["O", 0.0263, 0.5155, 0.4574], ["Hf", 0.4891, 0.4277, 0.6367], ["O", 0.9971, 0.7804, 0.6021], ["O", 0.1891, 0.6338, 0.7243], ["O", 0.1948, 0.7748, 0.9245], ["O", 0.608, 0.6977, 0.8823], ["Si", 0.6817, 0.0067, 0.8394], ["O", 0.7321, 0.1667, 0.4429], ["O", 0.925, 0.1127, 0.8665], ["O", 0.7903, 0.0202, 0.5183], ["O", 0.094, 0.4532, 0.5464], ["O", 0.2481, 0.0223, 0.7167], ["O", 0.4934, 0.7445, 0.9519], ["O", 0.5163, 0.6278, 0.658], ["Si", 0.05, 0.3081, 0.5554], ["O", 0.1396, 0.689, 0.5475], ["Si", 0.629, 0.2692, 0.7086], ["O", 0.6371, 0.6339, 0.9999], ["O", 0.6453, 0.4552, 0.7884], ["O", 0.5724, 0.5195, 0.5923], ["O", 0.6837, 0.6284, 0.7236], ["O", 0.6297, 0.1263, 0.9863], ["O", 0.0699, 0.9766, 0.9185], ["O", 0.2793, 0.9484, 0.8779], ["O", 0.3928, 0.4822, 0.7709], ["Hf", 0.892, 0.9663, 0.909], ["O", 0.9352, 0.3584, 0.8796], ["Hf", 0.3545, 0.2044, 0.563], ["O", 0.3674, 0.4393, 0.6934], ["Si", 0.5763, 0.7559, 0.8376], ["Hf", 0.2098, 0.6222, 0.8945], ["O", 0.8885, 0.4764, 0.7715], ["Hf", 0.3635, 0.8863, 0.7232], ["O", 0.2036, 0.7052, 0.8377], ["O", 0.6496, 0.3135, 0.9012], ["Hf", 0.9951, 0.3328, 0.65], ["Hf", 0.7458, 0.7249, 0.6786], ["O", 0.176, 0.0701, 0.7986], ["O", 0.4196, 0.2873, 0.6093], ["Hf", 0.873, 0.7674, 0.8159], ["O", 0.4011, 0.0355, 0.5712], ["Si", 0.0324, 0.7611, 0.6498], ["O", 0.5016, 0.2836, 0.7348], ["Hf", 0.0073, 0.5792, 0.734], ["O", 0.0443, 0.1746, 0.6696], ["Si", 0.1056, 0.8234, 0.5698], ["O", 0.0548, 0.9252, 0.5387], ["Hf", 0.3991, 0.9008, 0.6109], ["O", 0.3368, 0.5501, 0.6186], ["O", 0.4758, 0.2923, 0.9585], ["O", 0.5428, 0.997, 0.4556], ["Si", 0.3764, 0.3745, 0.4787], ["O", 0.2776, 0.8292, 0.7752], ["O", 0.9594, 0.0569, 0.749], ["O", 0.9089, 0.6018, 0.8463], ["O", 0.7209, 0.0375, 0.8868], ["O", 0.1255, 0.1328, 0.9918], ["O", 0.9718, 0.297, 0.9649], ["Hf", 0.0746, 0.0363, 0.7039], ["O", 0.1823, 0.4437, 0.863], ["Hf", 0.0685, 0.3706, 0.9213], ["O", 0.9896, 0.233, 0.5177], ["Si", 0.2063, 0.2196, 0.7935], ["Hf", 0.274, 0.6341, 0.781], ["O", 0.9409, 0.0069, 0.4534], ["O", 0.5253, 0.9569, 0.731], ["O", 0.5485, 0.5097, 0.9321], ["Si", 0.5229, 0.3674, 0.9191], ["O", 0.571, 0.905, 0.8384], ["O", 0.0646, 0.2633, 0.8028], ["Hf", 0.99, 0.4367, 0.8246], ["O", 0.4849, 0.4366, 0.452], ["O", 0.6623, 0.147, 0.8252], ["O", 0.9368, 0.7585, 0.9557], ["O", 0.3648, 0.8687, 0.4257], ["Hf", 0.5658, 0.6041, 0.7667], ["O", 0.0374, 0.5599, 0.9141], ["Hf", 0.9744, 0.0724, 0.8073], ["O", 0.87, 0.3641, 0.4247], ["Si", 0.5733, 0.6563, 0.6114], ["O", 0.026, 0.8982, 0.8241], ["O", 0.2631, 0.279, 0.7518], ["O", 0.463, 0.6916, 0.8133], ["O", 0.4949, 0.7632, 0.5893], ["O", 0.9287, 0.6935, 0.678], ["O", 0.7159, 0.8983, 0.6862], ["Hf", 0.1478, 0.5818, 0.4952], ["O", 0.8543, 0.8066, 0.8815], ["Hf", 0.3253, 0.6308, 0.6781], ["O", 0.9373, 0.7255, 0.763], ["O", 0.336, 0.8128, 0.6679], ["Hf", 0.2078, 0.8942, 0.8267], ["O", 0.4225, 0.2838, 0.5137], ["O", 0.7116, 0.7015, 0.6212], ["O", 0.2969, 0.4875, 0.4972], ["Hf", 0.9624, 0.0565, 0.5118], ["O", 0.0582, 0.8888, 0.6713], ["O", 0.413, 0.3634, 0.8861], ["Si", 0.3791, 0.3681, 0.7376], ["O", 0.9486, 0.31, 0.5917], ["O", 0.7478, 0.3015, 0.7367], ["O", 0.5077, 0.9817, 0.6523], ["Hf", 0.8793, 0.6413, 0.9116], ["Hf", 0.772, 0.229, 0.8677], ["O", 0.6237, 0.3602, 0.6704], ["O", 0.8294, 0.3124, 0.8146], ["O", 0.1754, 0.2292, 0.5643], ["Hf", 0.7222, 0.9968, 0.4642], ["Si", 0.6017, 0.9936, 0.69], ["O", 0.2052, 0.7079, 0.4561], ["O", 0.1448, 0.6601, 0.6467], ["O", 0.6536, 0.1312, 0.6937], ["O", 0.2274, 0.4773, 0.9487], ["O", 0.1127, 0.6297, 0.9939], ["Si", 0.2076, 0.9227, 0.9205], ["O", 0.1954, 0.2499, 0.9036], ["O", 0.4163, 0.6869, 0.7331], ["O", 0.1138, 0.528, 0.7861], ["O", 0.386, 0.6248, 0.8912], ["O", 0.7961, 0.5323, 0.9515], ["Si", 0.2784, 0.324, 0.8714], ["Si", 0.7686, 0.3853, 0.7759], ["O", 0.8166, 0.9875, 0.9622], ["O", 0.7587, 0.8233, 0.4476], ["O", 0.2241, 0.864, 0.5943], ["O", 0.2853, 0.2964, 0.4493], ["Si", 0.5091, 0.644, 0.9158], ["Hf", 0.1732, 0.5495, 0.5974], ["O", 0.8012, 0.9526, 0.8137], ["O", 0.3013, 0.2548, 0.8288], ["O", 0.6237, 0.6234, 0.4265]]}, "structure_after_r2scan": {"lattice_angstrom": [[10.88, 0.0, 0.0], [0.0, 10.88, 0.0], [0.0, 0.0, 33.007]], "sites_fractional": [["Si", 0.0206, 0.03, 0.4092], ["Si", 0.2286, 0.2282, 0.4097], ["Si", 0.9729, 0.4685, 0.4136], ["Si", 0.2656, 0.7632, 0.4146], ["Si", 0.4745, 0.9652, 0.4138], ["Si", 0.777, 0.2588, 0.4073], ["Si", 0.5291, 0.5128, 0.4122], ["Si", 0.7187, 0.7303, 0.4108], ["Si", 0.1209, 0.3733, 0.3711], ["Si", 0.3767, 0.1188, 0.3733], ["Si", 0.1234, 0.8715, 0.3737], ["Si", 0.3749, 0.6192, 0.3742], ["Si", 0.6294, 0.3715, 0.3706], ["Si", 0.8817, 0.1254, 0.3653], ["Si", 0.6152, 0.8683, 0.3687], ["Si", 0.8726, 0.6225, 0.3745], ["Si", 0.0038, 0.2528, 0.3268], ["Si", 0.2488, 0.9974, 0.3306], ["Si", 0.9974, 0.7477, 0.3316], ["Si", 0.2492, 0.4992, 0.3309], ["Si", 0.4988, 0.2474, 0.3308], ["Si", 0.7468, 0.9961, 0.3294], ["Si", 0.4924, 0.7433, 0.3287], ["Si", 0.7517, 0.5003, 0.3298], ["Si", 0.125, 0.125, 0.2884], ["Si", 0.375, 0.375, 0.2884], ["Si", 0.125, 0.625, 0.2884], ["Si", 0.375, 0.875, 0.2884], ["Si", 0.625, 0.125, 0.2884], ["Si", 0.875, 0.375, 0.2884], ["Si", 0.625, 0.625, 0.2884], ["Si", 0.875, 0.875, 0.2884], ["Si", 0.0, 0.0, 0.2472], ["Si", 0.25, 0.25, 0.2472], ["Si", 0.0, 0.5, 0.2472], ["Si", 0.25, 0.75, 0.2472], ["Si", 0.5, 0.0, 0.2472], ["Si", 0.75, 0.25, 0.2472], ["Si", 0.5, 0.5, 0.2472], ["Si", 0.75, 0.75, 0.2472], ["Si", 0.125, 0.375, 0.206], ["Si", 0.375, 0.125, 0.206], ["Si", 0.125, 0.875, 0.206], ["Si", 0.375, 0.625, 0.206], ["Si", 0.625, 0.375, 0.206], ["Si", 0.875, 0.125, 0.206], ["Si", 0.625, 0.875, 0.206], ["Si", 0.875, 0.625, 0.206], ["Si", 0.0, 0.25, 0.1648], ["Si", 0.25, 0.0, 0.1648], ["Si", 0.0, 0.75, 0.1648], ["Si", 0.25, 0.5, 0.1648], ["Si", 0.5, 0.25, 0.1648], ["Si", 0.75, 0.0, 0.1648], ["Si", 0.5, 0.75, 0.1648], ["Si", 0.75, 0.5, 0.1648], ["Si", 0.125, 0.125, 0.1236], ["Si", 0.375, 0.375, 0.1236], ["Si", 0.125, 0.625, 0.1236], ["Si", 0.375, 0.875, 0.1236], ["Si", 0.625, 0.125, 0.1236], ["Si", 0.875, 0.375, 0.1236], ["Si", 0.625, 0.625, 0.1236], ["Si", 0.875, 0.875, 0.1236], ["Si", 0.9992, 0.9982, 0.083], ["Si", 0.2535, 0.2521, 0.0825], ["Si", 0.0002, 0.5005, 0.0833], ["Si", 0.2476, 0.7513, 0.0803], ["Si", 0.4987, 0.0007, 0.082], ["Si", 0.7485, 0.2557, 0.0833], ["Si", 0.4993, 0.4988, 0.0801], ["Si", 0.7465, 0.7549, 0.0823], ["Si", 0.1281, 0.3789, 0.0424], ["Si", 0.379, 0.1293, 0.0405], ["Si", 0.1203, 0.8791, 0.0386], ["Si", 0.3697, 0.6226, 0.0377], ["Si", 0.6341, 0.3788, 0.0382], ["Si", 0.8731, 0.1281, 0.0451], ["Si", 0.624, 0.8817, 0.0391], ["Si", 0.8768, 0.6296, 0.044], ["Si", 0.0194, 0.2306, 0.0069], ["Si", 0.229, 0.0291, 0.0018], ["Si", 0.0048, 0.7358, 0.9995], ["Si", 0.2149, 0.5247, 0.997], ["Si", 0.5288, 0.2303, 0.0007], ["Si", 0.7362, 0.0303, 0.0019], ["Si", 0.5217, 0.7286, 0.0013], ["Si", 0.7439, 0.5315, 0.9993], ["O", 0.6848, 0.7162, 0.8088], ["O", 0.1266, 0.1263, 0.4261], ["O", 0.1459, 0.4072, 0.6327], ["O", 0.2823, 0.9799, 0.9583], ["O", 0.9693, 0.4276, 0.6963], ["O", 0.0301, 0.513, 0.4571], ["Hf", 0.5058, 0.4387, 0.6389], ["O", 0.0054, 0.789, 0.603], ["O", 0.1809, 0.625, 0.7237], ["O", 0.196, 0.7741, 0.9252], ["O", 0.6047, 0.6987, 0.8839], ["Si", 0.6838, 0.0068, 0.8407], ["O", 0.7345, 0.1656, 0.4429], ["O", 0.9268, 0.1066, 0.8662], ["O", 0.7975, 0.0166, 0.5176], ["O", 0.1002, 0.4419, 0.5465], ["O", 0.2535, 0.0186, 0.7173], ["O", 0.4865, 0.7423, 0.9527], ["O", 0.5054, 0.6258, 0.6644], ["Si", 0.0644, 0.2961, 0.556], ["O", 0.1415, 0.6784, 0.549], ["Si", 0.6173, 0.2707, 0.7151], ["O", 0.6374, 0.6356, 0.9981], ["O", 0.6364, 0.4616, 0.7869], ["O", 0.617, 0.5403, 0.6054], ["O", 0.6723, 0.6538, 0.7272], ["O", 0.6305, 0.1275, 0.9863], ["O", 0.071, 0.9733, 0.9166], ["O", 0.2806, 0.9439, 0.877], ["O", 0.3806, 0.4847, 0.773], ["Hf", 0.8922, 0.9593, 0.9106], ["O", 0.9371, 0.3541, 0.8816], ["Hf", 0.3729, 0.2041, 0.5654], ["O", 0.3626, 0.4361, 0.6954], ["Si", 0.5735, 0.7592, 0.8396], ["Hf", 0.208, 0.6225, 0.895], ["O", 0.8819, 0.4718, 0.7715], ["Hf", 0.3727, 0.8846, 0.7229], ["O", 0.1992, 0.7049, 0.838], ["O", 0.6486, 0.3096, 0.903], ["Hf", 0.0041, 0.3196, 0.6498], ["Hf", 0.7875, 0.7571, 0.7003], ["O", 0.1705, 0.0691, 0.8002], ["O", 0.4473, 0.3031, 0.6059], ["Hf", 0.8693, 0.7625, 0.8152], ["O", 0.42, 0.0416, 0.5844], ["Si", 0.0379, 0.7504, 0.6495], ["O", 0.4906, 0.2848, 0.7412], ["Hf", 0.0024, 0.5649, 0.7325], ["O", 0.0611, 0.1617, 0.6669], ["Si", 0.116, 0.8164, 0.5696], ["O", 0.0661, 0.9147, 0.5373], ["Hf", 0.4038, 0.8948, 0.618], ["O", 0.3473, 0.541, 0.6181], ["O", 0.4726, 0.2911, 0.9594], ["O", 0.5452, 0.9978, 0.456], ["Si", 0.3787, 0.3704, 0.4787], ["O", 0.2688, 0.8292, 0.7738], ["O", 0.9648, 0.0563, 0.7483], ["O", 0.9046, 0.6006, 0.8456], ["O", 0.7244, 0.0343, 0.888], ["O", 0.1237, 0.1321, 0.9916], ["O", 0.9686, 0.2942, 0.9652], ["Hf", 0.081, 0.0282, 0.7041], ["O", 0.1816, 0.4427, 0.8637], ["Hf", 0.0707, 0.3704, 0.9236], ["O", 0.0127, 0.2154, 0.5185], ["Si", 0.197, 0.2189, 0.7947], ["Hf", 0.2635, 0.6355, 0.7808], ["O", 0.9439, 0.0005, 0.4521], ["O", 0.5263, 0.9576, 0.7452], ["O", 0.5473, 0.5078, 0.9324], ["Si", 0.5214, 0.365, 0.92], ["O", 0.5712, 0.9079, 0.8409], ["O", 0.0548, 0.262, 0.8037], ["Hf", 0.9844, 0.4354, 0.8263], ["O", 0.4864, 0.434, 0.4521], ["O", 0.6718, 0.1473, 0.8263], ["O", 0.9355, 0.7617, 0.9551], ["O", 0.3664, 0.8684, 0.4271], ["Hf", 0.5548, 0.6114, 0.7682], ["O", 0.0346, 0.5594, 0.9132], ["Hf", 0.9689, 0.0651, 0.8071], ["O", 0.8707, 0.3637, 0.4255], ["Si", 0.5969, 0.6734, 0.6269], ["O", 0.0231, 0.8881, 0.8203], ["O", 0.2507, 0.2815, 0.7531], ["O", 0.4587, 0.6991, 0.8148], ["O", 0.5212, 0.773, 0.5999], ["O", 0.9441, 0.6697, 0.6775], ["O", 0.7356, 0.9273, 0.7044], ["Hf", 0.1512, 0.5784, 0.4942], ["O", 0.8536, 0.8037, 0.8802], ["Hf", 0.3184, 0.6239, 0.6783], ["O", 0.9067, 0.7209, 0.756], ["O", 0.319, 0.807, 0.6693], ["Hf", 0.2054, 0.8922, 0.826], ["O", 0.4265, 0.2784, 0.5135], ["O", 0.7186, 0.7329, 0.6459], ["O", 0.3001, 0.4835, 0.4982], ["Hf", 0.9702, 0.0432, 0.5101], ["O", 0.0509, 0.8739, 0.6756], ["O", 0.4135, 0.36, 0.8862], ["Si", 0.3688, 0.3696, 0.7401], ["O", 0.9606, 0.2958, 0.5916], ["O", 0.7378, 0.2869, 0.7438], ["O", 0.5019, 0.9451, 0.6708], ["Hf", 0.8771, 0.64, 0.9124], ["Hf", 0.7764, 0.2282, 0.8711], ["O", 0.621, 0.3691, 0.6792], ["O", 0.8162, 0.3287, 0.8203], ["O", 0.195, 0.231, 0.5688], ["Hf", 0.7252, 0.9951, 0.4636], ["Si", 0.603, 0.9931, 0.7044], ["O", 0.2091, 0.7052, 0.4564], ["O", 0.1514, 0.6534, 0.6422], ["O", 0.6253, 0.1362, 0.6961], ["O", 0.2261, 0.4798, 0.949], ["O", 0.1094, 0.6305, 0.9928], ["Si", 0.2094, 0.9219, 0.92], ["O", 0.1962, 0.2503, 0.9051], ["O", 0.4059, 0.6874, 0.7345], ["O", 0.1029, 0.5314, 0.787], ["O", 0.3838, 0.6217, 0.8914], ["O", 0.7978, 0.5306, 0.9525], ["Si", 0.2773, 0.3234, 0.8721], ["Si", 0.7596, 0.3866, 0.7787], ["O", 0.8183, 0.9896, 0.9633], ["O", 0.7594, 0.8206, 0.4477], ["O", 0.2412, 0.8547, 0.5915], ["O", 0.2852, 0.294, 0.4498], ["Si", 0.5054, 0.642, 0.9168], ["Hf", 0.186, 0.5356, 0.5951], ["O", 0.7993, 0.9477, 0.8137], ["O", 0.2943, 0.2536, 0.8294], ["O", 0.6239, 0.622, 0.4272]]}, "definitions": "The barrier for holes is the channel's valence edge less the insulator's, and that for electrons is the insulator's conduction edge less the channel's. By our own rule, the glass's valence edge passes over one filled level for every 20 anions, which in oxides usually puts it 0.2 to 0.7 eV under the highest, and with nitrogen can put it further. Its conduction edge passes over up to as many empty levels that are spread over fewer than ten atoms.", "run_times": ["r²SCAN and HSE06 on the channel's crystal in our DFT code (8 atoms): 26 s on 16 vCPUs (Intel Xeon).", "melt, quench and vibrations of the glass with PET-MAD, 6 runs (105 atoms): 1,187 to 1,259 s each on 4 vCPUs (Intel Xeon).", "r²SCAN relaxation of the glass in our DFT code, 6 runs (105 atoms): 178 to 429 s each on 16 vCPUs (AMD EPYC, Intel Xeon).", "levels of the glass in our DFT code, once with HSE06 and twice with dielectric-dependent PBE0, 6 runs (105 atoms): 356 to 573 s each on 16 vCPUs (AMD EPYC, Intel Xeon).", "melt and quench of the insulator on the channel with PET-MAD, 10 runs (224 atoms): 800 to 2,045 s each on 16 vCPUs (AMD EPYC, Intel Xeon).", "r²SCAN relaxation of the stack in our DFT code, 10 runs (224 atoms): 134 to 281 s each on 16 vCPUs (AMD EPYC, Intel Xeon)."]}